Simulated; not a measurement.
{"title": "Co-reactant's ligand exchange, on β-Si₃N₄(0001) with 6.0 NH₂ and 6.0 NH per nm²: first InMe₃ binds at N–H and loses Me as CH₄; then NH₃ replaces the grafted group's Me with NH₂, releasing CH₄; and in this step NH₃ replaces the grafted group's Me with NH₂, releasing CH₄", "sort": "co-reactant's ligand exchange", "process": "Steps of this sort occur in a co-reactant's half-cycle of atomic layer deposition. These molecules and this surface are one of many combinations that were calculated for comparison, and need not be a working process.", "equation": "N–InMe(NH₂)* + NH₃ → N–In(NH₂)₂* + CH₄", "notation": "A star marks what is bound to the surface. The atoms before a grafted atom count the surface's hydrogens that its ligands have taken, and it may be bonded to more. Me is methyl.", "surface": "β-Si₃N₄(0001) with 6.0 NH₂ and 6.0 NH per nm², carrying the product of N–H* + InMe₃ → N–InMe₂* + CH₄, and then of N–InMe₂* + NH₃ → N–InMe(NH₂)* + CH₄. Its In atom is bonded to one N and two NH₂ of the face's own", "molecules": ["InMe₃, trimethylindium (TMIn)", "NH₃, ammonia", "CH₄, methane"], "series": [{"series": "on β-Si₃N₄(0001) with 6.0 NH₂ and 6.0 NH per nm²: first MMe₃ binds at N–H and loses Me as CH₄; then NH₃ replaces the grafted group's Me with NH₂, releasing CH₄; and in this step NH₃ replaces the grafted group's Me with NH₂, releasing CH₄", "what_changes": "the central atom M", "here": "In"}, {"series": "on β-Si₃N₄(0001) with 6.0 NH₂ and 6.0 NH per nm²: NH₃ replaces one Me of grafted InMe₃ after another", "what_changes": "the number of ligands already replaced", "here": 1}], "method": {"slab": "The slab was cut from the bulk crystal, with five atomic planes. Its lowest layers are held at the bulk's places, and their cut bonds are capped with H. Its top was annealed with the learned potential PET-MAD-S 1.6, and r²SCAN+rVV10 then chose among several forms. The cell has r²SCAN+rVV10's own lattice constants. The crystal's own narrow channels run straight through the slab, to its held back. For this record DFT relaxed all but the 60 held atoms of the slab's 166 (InSi₄₅CH₄₉N₇₀), in a periodic cell of 13.16 by 13.16 Å at 120° (1.50 nm²) that is 25 Å high. Any DFT that went into making the slab beforehand, as for its lattice constants, was done in our DFT code, another plane-wave PAW code.", "dft": "Plane-wave PAW DFT in VASP 6.6.1, with a cutoff of 500 eV, the Γ point alone, Gaussian smearing of 0.01 eV and a dipole correction. Each gas is one molecule in a box, at the same cutoff. The PAW datasets are VASP's C_GW_new, H_GW, In_d, N_GW_new and Si, whose projectors are applied in real space on slabs. Structures were converged on r²SCAN+rVV10's own forces, to 0.03 eV/Å unless a doubt says otherwise, by our optimiser, in which a learned potential only chooses the next point. Each energy is then a single point from a fresh start, with its total moment held at a whole number. Where a closed shell on a slab had orbitals that polarise easily, or a narrow gap, a start with opposed moments was tried too, and a triplet if that won, if the gap was narrow or, in r²SCAN+rVV10, if one atom had filled and empty levels close together. A molecule with a small gap was tried at other total moments. Other methods began from r²SCAN+rVV10's moments, and on a slab kept an open shell's total. The lowest state is given, and that search can miss a lower one. The values in HSE06-D3(BJ), rev-vdW-DF2 and RPBE are such single points on r²SCAN+rVV10's structures, and not those methods' own minima or saddles. RPBE has no dispersion term, so can put a state that dispersion binds, as it does a large adsorbed molecule, far too high. Short launches in RPBE start each run, seed its spins, and print the charges of r²SCAN+rVV10's orbitals, which they then hold still. Their energies and forces, of which VASP can warn, aren't used.", "search": "Paths were searched with the potential PET-MAD (PET-MAD-S 1.6, learned from r²SCAN without spin), with D3(BJ) added. From 3 choices of reacting atoms it relaxed 210 poses with the bonds half made, tried to climb from 26 of them to saddles, and drove the bonds from 20 other starts, and found 29 paths, repeats included. The choices were of these sorts: at the grafted In, with the molecule's hydrogen going straight to the Me; at the grafted In, with the molecule's proton passed on by an NH₂ bonded to one Si; at the grafted In, with the molecule's proton passed on by an NH₂ bonded to one In and one Si. A second learned potential made 133 further searches for saddles and relaxed 200 poses of the adsorbed gas. 6 of the lowest paths were then tried in DFT. The record gives one that runs downhill from the gas if there is one, and otherwise the lowest, preferring those without side reactions. Each saddle has a negative curvature in DFT, and was followed down on both sides. A lower path, or another reaction altogether, may exist. Any barrier between the gas and the path's start wasn't searched for in DFT.", "zero_point_terms": "They are harmonic, from the vibrations of 19 atoms at and around the reacting bonds, with all the others held. Each is for r²SCAN+rVV10's own states, and needn't suit a method whose value is between others. DFT's are from central differences of 0.03 Å, which soften the turning of an X–H, so that a free H₂'s or HF's reads up to about 200i cm⁻¹. "}, "known_errors": ["This sort of step missed our check against measurements. Against 4 measured apparent activation energies, of silanes with silica's OH and of water with Al–CH₃, with zero-point terms added, r²SCAN+rVV10 was off by 0.27 eV on average (31% of their mean size), and too low in 2. On the same structures the error was 0.26 eV (30%) in HSE06-D3(BJ), 0.28 eV (33%) in rev-vdW-DF2, 0.48 eV (56%) in RPBE. Of 5 differences over 0.3 eV between those cases, r²SCAN+rVV10 had the right sign in 3, and was off by 0.45 eV (55%) on average. One reference was measured in supercritical CO₂, and one is our slope through two measured rates. No barrier of a metal precursor, or on a nitride, was checked. As a rough test of energies, one molecule's ligand exchanges in r²SCAN+rVV10 released this share of a whole cycle's measured heat, which includes the film's condensation: 72% for Al₂O₃. These checks, and any counts of repeated searches, are from calculations in our DFT code, another code. On our DFT code's structures for 81 cases, VASP's barriers and energies differed from that code's by a mean 0.016 eV in r²SCAN+rVV10 (1.4% of their mean size), by 0.009 eV or less in HSE06-D3(BJ) and RPBE (under 1%), and by 0.031 eV in rev-vdW-DF2 (3%). In the 38 quickest of 64 cases that were repeated whole, r²SCAN+rVV10's values differed by a median 0.013 eV (1%). But three of those searches ended with another path or site, and had values up to fourfold, or 1.5 eV, apart.", "In 97 random steps of this kind, searched with one potential, a second search with twice the tries found a path more than 0.1 eV lower, or one with no barrier, in 16, where barriers averaged 0.9 eV. Three slower ones hadn't ended, and neither search can find a mechanism that wasn't among its routes.", "In our DFT code, a finer k-mesh moved barriers and reaction energies by under 0.01 eV on average (under 1%), and by 0.17 eV at most.", "Energies are electronic ones, extrapolated to no smearing, with no zero-point, thermal or entropy terms and no spin–orbit coupling. They hold for this slab and coverage, and the slab's size wasn't varied for this case."], "reacting_bonds": {"site_and_mechanism": "at the grafted In, with the molecule's hydrogen going straight to the Me", "bonds_to_form": ["H168–C159", "In158–N167"], "bonds_to_break": ["N167–H168", "In158–C159"]}, "outcome": "One saddle was found on the path.", "values": [{"quantity": "barrier", "definition": "The energy of the saddle less that of the adsorbed complex. The path itself starts 0.14 eV above the latter, and no barrier between those two was calculated.", "eV": {"r²SCAN+rVV10": 1.53, "HSE06-D3(BJ)": 1.63, "rev-vdW-DF2": 1.53, "RPBE": 1.65}, "agreement": "The slab's 3 methods with dispersion span 0.10 eV, or 7% of r²SCAN+rVV10's value.", "zero_point_term_to_add_eV": {"r²SCAN+rVV10": -0.14}}, {"quantity": "saddle's energy from the gas", "definition": "The energy of the saddle less that of the reactants apart. It's negative where the saddle lies below the gas's level.", "eV": {"r²SCAN+rVV10": 1.12, "HSE06-D3(BJ)": 1.22, "rev-vdW-DF2": 1.15, "RPBE": 1.56}, "agreement": "The slab's 3 methods with dispersion agree on the sign, and span 0.10 eV, or 9% of r²SCAN+rVV10's value. RPBE, without dispersion, has the same sign as r²SCAN+rVV10.", "zero_point_term_to_add_eV": {"r²SCAN+rVV10": -0.06}}, {"quantity": "reverse barrier", "definition": "The energy of the saddle less that of the path's end.", "eV": {"r²SCAN+rVV10": 1.77, "HSE06-D3(BJ)": 1.81, "rev-vdW-DF2": 1.76, "RPBE": 1.96}, "agreement": "The slab's 3 methods with dispersion span 0.05 eV, or 3% of r²SCAN+rVV10's value.", "zero_point_term_to_add_eV": {"r²SCAN+rVV10": -0.09}}, {"quantity": "adsorption energy", "definition": "The energy of the adsorbed complex less that of the reactants apart. It's negative where the gas binds, before it reacts. Only places near the reacting sites were searched.", "eV": {"r²SCAN+rVV10": -0.41, "HSE06-D3(BJ)": -0.4, "rev-vdW-DF2": -0.38, "RPBE": -0.09}, "agreement": "The slab's 3 methods with dispersion agree on the sign, and span 0.03 eV, or 7% of r²SCAN+rVV10's value. RPBE, without dispersion, has the same sign as r²SCAN+rVV10.", "zero_point_term_to_add_eV": {"r²SCAN+rVV10": 0.08}}, {"quantity": "reaction energy", "definition": "The energy of the products apart less that of the reactants apart. It's negative where the step releases energy. The surface after was relaxed from this path's end, and may not be in its lowest form.", "eV": {"r²SCAN+rVV10": -0.48, "HSE06-D3(BJ)": -0.4, "rev-vdW-DF2": -0.45, "RPBE": -0.44}, "agreement": "The slab's 3 methods with dispersion agree on the sign, and span 0.08 eV, or 17% of r²SCAN+rVV10's value. RPBE, without dispersion, has the same sign as r²SCAN+rVV10.", "zero_point_term_to_add_eV": {"r²SCAN+rVV10": 0.01}}, {"quantity": "reaction energy before anything leaves", "definition": "The energy of the path's end less that of the reactants apart.", "eV": {"r²SCAN+rVV10": -0.65, "HSE06-D3(BJ)": -0.59, "rev-vdW-DF2": -0.61, "RPBE": -0.4}, "agreement": "The slab's 3 methods with dispersion agree on the sign, and span 0.06 eV, or 9% of r²SCAN+rVV10's value. RPBE, without dispersion, has the same sign as r²SCAN+rVV10.", "zero_point_term_to_add_eV": {"r²SCAN+rVV10": 0.04}}, {"quantity": "desorption energy of what leaves", "definition": "The energy of the products apart less that of the path's end. It includes the surface's relaxation afterwards, and no barrier to it was searched for.", "eV": {"r²SCAN+rVV10": 0.17, "HSE06-D3(BJ)": 0.19, "rev-vdW-DF2": 0.16, "RPBE": -0.04}, "agreement": "The slab's 3 methods with dispersion agree on the sign, and span 0.03 eV, or 18% of r²SCAN+rVV10's value. RPBE, without dispersion, has the opposite sign to r²SCAN+rVV10.", "zero_point_term_to_add_eV": {"r²SCAN+rVV10": -0.03}}], "rate_constants": {"about": "log₁₀ of rates in s⁻¹ over one saddle at one site, by harmonic transition-state theory. Each takes its method's energies, and r²SCAN+rVV10's quantum vibrations of the atoms that the zero-point terms cover, with those under 50 cm⁻¹ raised to that. The spread is that of the methods with dispersion. It isn't the whole error, since tunnelling, other paths, anharmonic motion and the other atoms' entropy are left out. None is given where a barrier is too low for the theory, or from a molecule that the method binds by under 3kT. They haven't been checked against measurements, and aren't rates of growth or etching.", "tables": [{"of": "From the gas over the saddle. It's for a free site and an ideal gas at 1 Torr, and holds while adsorbed molecules mostly desorb again. None is given where they would mostly fill the site.", "rates": [{"celsius": 100, "log10_per_second": {"r²SCAN+rVV10": -12.0, "HSE06-D3(BJ)": -13.4, "rev-vdW-DF2": -12.4, "RPBE": -18.0}, "spread_in_decades": 1.4}, {"celsius": 200, "log10_per_second": {"r²SCAN+rVV10": -9.0, "HSE06-D3(BJ)": -10.1, "rev-vdW-DF2": -9.3, "RPBE": -13.7}, "spread_in_decades": 1.1}, {"celsius": 300, "log10_per_second": {"r²SCAN+rVV10": -7.0, "HSE06-D3(BJ)": -7.9, "rev-vdW-DF2": -7.2, "RPBE": -10.9}, "spread_in_decades": 0.9}, {"celsius": 400, "log10_per_second": {"r²SCAN+rVV10": -5.5, "HSE06-D3(BJ)": -6.3, "rev-vdW-DF2": -5.7, "RPBE": -8.9}, "spread_in_decades": 0.8}]}, {"of": "From the adsorbed complex over the saddle. The molecule can desorb instead, so this doesn't rank gases by how readily they react.", "rates": [{"celsius": 100, "log10_per_second": {"r²SCAN+rVV10": -6.6, "HSE06-D3(BJ)": -7.9, "rev-vdW-DF2": -6.6, "RPBE": null}, "spread_in_decades": 1.3}, {"celsius": 200, "log10_per_second": {"r²SCAN+rVV10": -2.6, "HSE06-D3(BJ)": -3.6, "rev-vdW-DF2": -2.6, "RPBE": null}, "spread_in_decades": 1.0}, {"celsius": 300, "log10_per_second": {"r²SCAN+rVV10": 0.0, "HSE06-D3(BJ)": -0.9, "rev-vdW-DF2": 0.0, "RPBE": null}, "spread_in_decades": 0.9}, {"celsius": 400, "log10_per_second": {"r²SCAN+rVV10": 1.8, "HSE06-D3(BJ)": 1.1, "rev-vdW-DF2": 1.8, "RPBE": null}, "spread_in_decades": 0.7}]}, {"of": "Backwards from the path's end over the saddle. The molecule can desorb instead, so this doesn't rank gases by how readily they react.", "rates": [{"celsius": 100, "log10_per_second": {"r²SCAN+rVV10": -11.5, "HSE06-D3(BJ)": -12.1, "rev-vdW-DF2": -11.3, "RPBE": null}, "spread_in_decades": 0.8}, {"celsius": 200, "log10_per_second": {"r²SCAN+rVV10": -6.8, "HSE06-D3(BJ)": -7.3, "rev-vdW-DF2": -6.7, "RPBE": null}, "spread_in_decades": 0.6}, {"celsius": 300, "log10_per_second": {"r²SCAN+rVV10": null, "HSE06-D3(BJ)": -4.1, "rev-vdW-DF2": null, "RPBE": null}}]}]}, "notes": ["A separate search over sites and conformers found no product of this equation alone that lies more than 0.05 eV below this path's.", "HSE06-D3(BJ)'s exact exchange is on VASP's coarser grid (PRECFOCK = Fast). "], "states": {"about": "All of these are r²SCAN+rVV10's, unless a key names another method. An atom's number is its place in the cell, and a bonded neighbour is any atom within about 1.3 times the sum of the covalent radii, which at a saddle can be a mere contact. Energies count from the surface before the step, with any arriving gas far away. An imaginary wavenumber is from DFT's curvature along a direction that the optimiser's model gave, so its size is roughly a lower limit. Stiff vibrations are the harmonic ones above 1300 cm⁻¹, of the atoms around the reacting bonds alone. A slab's gap and edges are those of the whole thin slab at its k-points, surface states and underside included, so they aren't the material's own. Where a molecule has no bound empty level, its LUMO is a state of its box. The dipole is the whole cell's, and is positive where its positive end is on top. Bader's charges are from VASP's smooth valence density, in basins that critic2 found, and in tests lay up to 0.23 e from those of our DFT code (about 6% of Si's, and 10% of H's). ", "in_order": [{"state": "the surface before the step", "is": "a minimum", "lengths_Å": {"In158–C159": 2.19}, "bonded_neighbours_Å": {"In158": "N163 2.12, N97 2.13, N150 2.42, N142 2.46, C159 2.19", "C159": "H161 1.09, H162 1.09, H160 1.10, In158 2.19"}, "bader_charges_e": {"In158": 1.57, "C159": -0.32}, "gap_eV": {"r²SCAN+rVV10": 3.58, "HSE06-D3(BJ)": 4.12}, "band_edges_from_the_vacuum_eV": {"r²SCAN+rVV10": {"highest_filled": -4.48, "lowest_empty": -0.9}, "HSE06-D3(BJ)": {"highest_filled": -5.06, "lowest_empty": -0.94}}, "dipole_e_Å": 0.56}, {"state": "the arriving gas", "is": "a molecule of NH₃", "lengths_Å": {"N167–H168": 1.01}, "stiff_vibrations_per_cm": [1663, 1665, 3449, 3570, 3574], "bonded_neighbours_Å": {"N167": "H169 1.01, H168 1.01, H170 1.01", "H168": "N167 1.01"}, "bader_charges_e": {"N167": -1.23, "H168": 0.41}, "homo_lumo_gap_eV": {"r²SCAN+rVV10": 6.21, "HSE06-D3(BJ)": 6.75}}, {"state": "the adsorbed complex", "is": "a minimum off the path, the lowest that was found with the gas whole, which may lie at another site", "energy_eV": -0.41, "lengths_Å": {"N167–H168": 1.02, "N167–H153": 2.09, "H169–N141": 2.24}, "bonded_neighbours_Å": {"N141": "H147 1.02, H145 1.02, Si89 1.74", "H153": "N150 1.03", "N167": "H170 1.01, H168 1.02, H169 1.02", "H168": "N167 1.02", "H169": "N167 1.02"}, "bader_charges_e": {"N141": -1.65, "H153": 0.49, "N167": -1.28, "H168": 0.41, "H169": 0.46, "sum over the atoms from the gas": 0.01}, "gap_eV": {"r²SCAN+rVV10": 3.51, "HSE06-D3(BJ)": 4.01}, "dipole_e_Å": 0.65}, {"state": "the path's start", "is": "a minimum", "energy_eV": -0.27, "lengths_Å": {"H168–C159": 2.61, "In158–N167": 3.72, "N167–H168": 1.01, "In158–C159": 2.2}}, {"state": "the saddle", "is": "a saddle", "energy_eV": 1.12, "lengths_Å": {"H168–C159": 1.62, "In158–N167": 2.31, "N167–H168": 1.15, "In158–C159": 2.96}, "angles_deg": {"N167–H168–C159": 166, "In158–C159–H168": 53, "H168–N167–In158": 79, "C159–In158–N167": 61}, "imaginary_wavenumber_per_cm": 510, "bonded_neighbours_Å": {"In158": "N163 2.10, N97 2.12, N167 2.31, N150 2.39, N142 2.52", "C159": "H160 1.10, H162 1.10, H161 1.10", "N167": "H170 1.02, H169 1.02, H168 1.15, In158 2.31", "H168": "N167 1.15"}, "bader_charges_e": {"In158": 1.71, "C159": -0.33, "N167": -1.36, "H168": 0.47}, "gap_eV": {"r²SCAN+rVV10": 3.2, "HSE06-D3(BJ)": 3.7}, "dipole_e_Å": 0.46}, {"state": "the path's end", "is": "a minimum", "energy_eV": -0.65, "lengths_Å": {"H168–C159": 1.09, "In158–N167": 2.12, "N167–H168": 2.95, "In158–C159": 4.84}, "bonded_neighbours_Å": {"In158": "N97 2.11, N163 2.11, N167 2.12, N150 2.39, N142 2.45", "C159": "H161 1.09, H160 1.09, H162 1.09, H168 1.09", "N167": "H170 1.02, H169 1.02, In158 2.12", "H168": "C159 1.09"}, "bader_charges_e": {"In158": 1.68, "C159": -0.02, "N167": -1.36, "H168": 0.01}, "gap_eV": {"r²SCAN+rVV10": 3.5, "HSE06-D3(BJ)": 4.04}, "dipole_e_Å": 0.58}, {"state": "the surface after the step", "is": "a minimum", "lengths_Å": {"In158–N167": 2.12}, "bonded_neighbours_Å": {"In158": "N97 2.11, N163 2.11, N167 2.12, N150 2.40, N142 2.44", "N167": "H170 1.02, H169 1.02, In158 2.12"}, "bader_charges_e": {"In158": 1.68, "N167": -1.37}, "gap_eV": {"r²SCAN+rVV10": 3.52, "HSE06-D3(BJ)": 4.07}, "band_edges_from_the_vacuum_eV": {"r²SCAN+rVV10": {"highest_filled": -4.48, "lowest_empty": -0.96}, "HSE06-D3(BJ)": {"highest_filled": -5.08, "lowest_empty": -1.02}}, "dipole_e_Å": 0.55}, {"state": "the leaving gas", "is": "a molecule of CH₄", "lengths_Å": {"H168–C159": 1.09}, "bonded_neighbours_Å": {"C159": "H161 1.09, H162 1.09, H160 1.09, H168 1.09", "H168": "C159 1.09"}, "bader_charges_e": {"C159": 0.06, "H168": -0.04}, "homo_lumo_gap_eV": {"r²SCAN+rVV10": 9.67, "HSE06-D3(BJ)": 10.15}}]}, "structures": {"about": "Positions in Å of the reacting groups and the atoms that hold them, with the vacuum along +z. The slab is periodic in its plane, so two bonded atoms may be printed a cell apart. The minima and saddles are r²SCAN+rVV10's.", "the path's start": "N97 -0.14 10.01 12.98; N142 -2.17 8.58 14.56; N150 0.18 12.78 14.44; In158 -0.82 10.58 14.91; C159 0.39 10.60 16.74; H160 1.46 10.77 16.56; H161 0.29 9.76 17.43; H162 0.02 11.48 17.28; N163 -2.56 11.65 15.50; N167 -0.20 7.26 16.46; H168 0.47 8.00 16.62; H169 -0.41 6.86 17.37; H170 0.26 6.53 15.91", "the saddle": "N97 -0.14 9.97 13.00; N142 -2.26 8.63 14.48; N150 0.17 12.75 14.41; In158 -0.77 10.61 14.91; C159 1.43 11.32 16.78; H160 2.09 11.65 15.97; H161 2.09 10.95 17.58; H162 0.93 12.21 17.20; N163 -2.36 11.66 15.78; N167 -0.16 9.08 16.54; H168 0.58 9.94 16.76; H169 -0.81 8.93 17.30; H170 0.32 8.21 16.32", "the path's end": "N97 -0.14 9.99 12.97; N142 -2.14 8.56 14.53; N150 0.20 12.74 14.45; In158 -0.86 10.64 14.84; C159 2.06 13.63 17.28; H160 2.70 14.01 16.48; H161 2.52 13.85 18.24; H162 1.08 14.12 17.23; N163 -2.49 11.73 15.62; N167 0.37 10.14 16.49; H168 1.93 12.55 17.18; H169 -0.07 10.45 17.35; H170 0.52 9.14 16.62"}, "run_times": ["search for the lowest product with the learned potential PET-MAD and D3(BJ), 3 runs (170 to 172 atoms): 722 to 1,124 s each on 16 vCPUs (AMD EPYC).", "first guesses at the step's saddles with the learned potential PET-MAD and D3(BJ), 3 runs (170 to 172 atoms): 678 to 1,145 s each on 16 vCPUs (AMD EPYC).", "relaxations with a learned potential, and not DFT, 4 runs (165 to 170 atoms): 27 to 66 s each on one shared H100.", "checks of the proposed structures with the learned potential PET-MAD and D3(BJ), 4 runs (170 to 172 atoms): 66 to 379 s each on 8 vCPUs (AMD EPYC, Intel Xeon).", "r²SCAN+rVV10 relaxation in VASP, with the learned potential PET-MAD choosing the steps (159 atoms): 1,488 s on 16 vCPUs (AMD EPYC).", "r²SCAN+rVV10 single point in VASP, after a rough start in RPBE, 22 runs (159 to 170 atoms): 282 to 540 s each on 32 vCPUs (AMD EPYC, Intel Xeon).", "r²SCAN+rVV10 relaxation of a molecule in VASP, with the learned potential PET-MAD choosing the steps, 4 runs (4 to 13 atoms): 134 to 1,842 s each on 8 vCPUs (AMD EPYC).", "r²SCAN+rVV10 single point of a molecule in VASP, after a rough start in RPBE, 4 runs (4 to 13 atoms): 107 to 201 s each on 8 vCPUs (AMD EPYC).", "r²SCAN+rVV10 relaxation in VASP, with the learned potential PET-MAD choosing the steps, 18 runs (165 to 170 atoms): 362 to 1,025 s each on 32 vCPUs (AMD EPYC, Intel Xeon).", "search for the step's paths with the learned potential PET-MAD and D3(BJ) (170 atoms): 6,346 s on 16 vCPUs (AMD EPYC).", "searches for saddles and their ends with a learned potential, and not DFT, 3 runs (170 atoms): 12 to 201 s each on one shared H100.", "turning groups about their bonds, with no energies: 5 s on 4 vCPUs (AMD EPYC).", "r²SCAN+rVV10 search for saddles and their ends in VASP, with the learned potential PET-MAD choosing the steps (170 atoms): 10,601 s on 32 vCPUs (AMD EPYC).", "rev-vdW-DF2 single point of a molecule in VASP, after a rough start in RPBE, 2 runs (4 to 5 atoms): 30 to 33 s each on 8 vCPUs (AMD EPYC, Intel Xeon).", "RPBE single point of a molecule in VASP, after a rough start in RPBE, 2 runs (4 to 5 atoms): 15 to 19 s each on 8 vCPUs (AMD EPYC, Intel Xeon).", "HSE06-D3(BJ) single point of a molecule in VASP, after a rough start in RPBE, 2 runs (4 to 5 atoms): 26 to 39 s each on 8 vCPUs (AMD EPYC, Intel Xeon).", "rev-vdW-DF2 single point in VASP, after a rough start in RPBE, 5 runs (165 to 170 atoms): 188 to 411 s each on 16 vCPUs (AMD EPYC).", "RPBE single point in VASP, after a rough start in RPBE, 5 runs (165 to 170 atoms): 165 to 246 s each on 16 vCPUs (AMD EPYC, Intel Xeon).", "HSE06-D3(BJ) single point in VASP, after a rough start in RPBE, 5 runs (165 to 170 atoms): 480 to 676 s each on 32 vCPUs (AMD EPYC, Intel Xeon).", "r²SCAN+rVV10 force constants by finite differences in VASP, 5 runs (165 to 170 atoms): 7,854 to 20,058 s each on 32 vCPUs (AMD EPYC, Intel Xeon).", "r²SCAN+rVV10 force constants by finite differences in VASP, 2 runs (4 to 5 atoms): 476 to 578 s each on 8 vCPUs (AMD EPYC, Intel Xeon)."]}